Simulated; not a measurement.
{"formula": "C6H7ClO4S", "space_group": "P2_12_12_1", "property": "effective masses", "method": {"name": "r²SCAN+rVV10 without spin–orbit coupling or phonons, as the bare bands' conductivity masses, averaged over each edge's carriers at 300 K", "program": "The DFT code and BoltzTraP2 26.3.1"}, "notes": ["A carrier's mass is the harmonic mean over directions.", "The distance to the next band is the least at one k-point, among the states within 0.1 eV of the edge.", "Coordinates of k are in the reciprocal axes of the conventional cell.", "The remaining notes are on the crystal's structure and ground state.", "In a crystal of molecules, the gap in r²SCAN+rVV10 was typically 35 to 45% narrower than by G₀W₀ in our tests."], "structure": {"cell": {"a": 6.595, "b": 10.825, "c": 10.791}, "sites": [["C", "4a", 0.027, 0.043, 0.1227], ["C", "4a", 0.0348, 0.7824, 0.0784], ["C", "4a", 0.0324, 0.8581, 0.9812], ["C", "4a", 0.0328, 0.9955, 0.989], ["C", "4a", 0.0413, 0.8289, 0.2088], ["C", "4a", 0.1251, 0.9596, 0.216], ["H", "4a", 0.034, 0.6834, 0.0624], ["H", "4a", 0.0854, 0.1371, 0.126], ["H", "4a", 0.1121, 0.3256, 0.2521], ["H", "4a", 0.1027, 0.9989, 0.3081], ["H", "4a", 0.135, 0.7673, 0.2646], ["H", "4a", 0.157, 0.0374, 0.9379], ["H", "4a", 0.2122, 0.0405, 0.6964], ["O", "4a", 0.0048, 0.4737, 0.9767], ["O", "4a", 0.1531, 0.5455, 0.5685], ["O", "4a", 0.1836, 0.275, 0.971], ["O", "4a", 0.1913, 0.5469, 0.3491], ["S", "4a", 0.1907, 0.4068, 0.9673], ["Cl", "4a", 0.0313, 0.8005, 0.8302]], "relaxed_in": "r²SCAN+rVV10", "starting_structure": "a measured one from the Crystallography Open Database"}, "values": {"electron_mass_mₑ": 5.5, "electron_masses_by_direction_mₑ": {"along a": 3.9, "along b": 6.5, "along c": 7.3}, "electron_density_of_states_mass_mₑ": 8.3, "effective_density_of_conduction_states_at_300_K_per_cm3": 6e+20, "conduction_bottom_at": "near k = (0.34, 0.01, 0.02)", "distance_to_the_next_conduction_band_eV": 0.0, "hole_mass_mₑ": 7.0, "hole_masses_by_direction_mₑ": {"along a": 2.9, "along c": 22, "along b": 24}, "hole_density_of_states_mass_mₑ": 7.0, "effective_density_of_valence_states_at_300_K_per_cm3": 4.7e+20, "valence_top_at": "Γ", "distance_to_the_next_valence_band_eV": 0.0}, "ground_state": {"method": "r²SCAN+rVV10", "program": "dft", "energy_above_hull_meV_per_atom": 290, "magnetic_order": "none"}, "notes_on_the_results": {"on_the_method": {"known_error": "We have no test on crystals of molecules or on bands as narrow as its electrons' and holes', whose masses depend strongly on the functional, and whose real carriers often hop as small polarons."}}, "run_times": {"this_property": ["r²SCAN+rVV10 single point with band energies, 6 runs (76 atoms, 16 k-points): from 9 s (bands at 1 k-point) to 4.5 min (bands at 320 k-points) on 16 vCPUs, summing to 13 min.", "BoltzTraP2, band interpolation and Boltzmann transport (76 atoms, 8 bands, 336 irreducible k-points): 3 s on 4 vCPUs (AMD EPYC).", "Together these used 3.4 vCPU-hours."]}}